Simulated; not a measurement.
{"step": "AlH(N(CH3)3)* → AlH* + N(CH3)3*", "face": "Ru(0001)", "about": "Part of a network of reactions for the thermal atomic layer deposition of Ru on itself. The slab was cut from the crystal at rev-vdW-DF2's lattice (a = 2.711, c = 4.276 Å), and is 6.4 Å thick, with its lowest 50% of atoms held. In rev-vdW-DF2's tests of this slab with Cl, CO and an adatom, a finer k-mesh than the energies' moved an energy of adsorption by up to 0.01 eV (0.5%), a wider cell (where the site was the same) by 0.01 eV (0.6%), and more held layers by 0.07 eV (3.3%), where the percentages are of those energies' mean size.", "method": "Plane-wave PAW DFT in our DFT code. rev-vdW-DF2 made the structures and vibrations, from starts that learned potentials proposed, and r²SCAN+rVV10, optB88-vdW and RPBE are single points on those structures. optB88-vdW is close kin to rev-vdW-DF2, so their agreement shows little, and RPBE has no dispersion, so it binds large fragments too weakly. A star marks what is adsorbed. Each fragment is alone in its cell on a clean face, where a film that grows is crowded and rough. Energies are electronic, with no zero-point energy unless they say so. The slab is Ru64, with its lowest 32 atoms held, in a cell of 1.02 nm² by 25 Å, with a dipole correction. Its k-mesh is 2×2 shifted for structures and 3×3 shifted for energies, which are extrapolated from a Gaussian smearing of 0.2 eV. Each energy had a search for lower electronic states. rev-vdW-DF2's also tested for a magnet, and the other methods have spin only where it found one. Wavenumbers are with the slab held still, so by the reduced mass the stretch of a bond to one of its atoms is too low, by up to about half where that atom is much the lighter. Reactants and products are each at their lowest found, and apart, from runs that aren't among those timed here. Atoms count as bonded within 1.22 times the sum of their covalent radii plus 0.1 Å, and hollows of different stacking aren't told apart.", "search": "The learned potential PET-MAD began 18 scans and 40 guesses with the bonds half made, and refined the lowest, which it also tried at 24 other places. Another learned potential climbed from 32 copies of the lowest tops. DFT tried 3 of the lowest paths, and a lower one may exist. Moves between sites and conformers are taken to be faster than the step. One calculator jumped between all these structures, which is the likely cause of any warning on its trajectory's energy.", "known_errors": ["Against 15 barriers of small molecules on Ru, Rh, Ir and NiAl, derived from measurements (three are those of functionals that match molecular beams, one of them RPBE), the mean absolute error was 0.41 eV (46% of the mean size) in rev-vdW-DF2, 0.50 (55%) in r²SCAN+rVV10, 0.35 (39%) in optB88-vdW and 0.16 (18%) in RPBE. On average rev-vdW-DF2 put the 7 from the gas 0.56 eV (77%) too low, the 5 splittings on the surface 0.29 eV (31%) too low and the 3 recombinations 0.28 eV (22%) too high. In rev-vdW-DF2, 29 differences between them of over 0.2 eV (0.87 on average) were 58% off, and 86% had the right sign. So rev-vdW-DF2 missed our pass mark (0.2 eV and 25%, with differences under 50% off and 85% right in sign). RPBE met it. Trends between faces are barely tested. No measured case had a halogen, a precursor or a large ligand, or was on Mo or a silicide.", "In all 26 whole reactions that were checked against tabulated enthalpies (of metal halides, carbonyls and RuO₄), all four methods put the way from the gaseous precursor to the film too far uphill, by a mean 1.6 to 1.9 eV a molecule (47% to 57% of the mean size). Their spread doesn't show this error, and how it's shared among the steps is unknown.", "A random 162 steps were searched again on PET-MAD alone, about three times as hard and from another seed. In rev-vdW-DF2 its top was over 0.1 eV lower (about 14% of a typical barrier) in 24, and that much higher in 11. Only 10 of the lower ones were converged saddles that lead to the products, and those were at most 0.5 eV lower.", "As a test of the program alone, VASP made r²SCAN+rVV10 single points on the same structures for 1099 steps of smaller fragments without spin. Its barriers differed from our DFT code's by a mean 0.004 eV (0.6% of their mean size), and by at most 0.03."], "outcome": "The top is a saddle that was converged on DFT's forces, with a negative curvature along its mode. DFT relaxations from its two sides gave the structures before and after it. Those could stop at 0.05 eV/Å, so either may be a shelf and no true minimum.", "top_above_the_reactants_eV": {"rev-vdW-DF2": 1.26, "r²SCAN+rVV10": 1.41, "optB88-vdW": 1.22, "RPBE": 1.3, "range": "0.19 eV, 15% of their mean size (0.19 eV without RPBE)"}, "reaction_energy_eV": {"rev-vdW-DF2": 0.45, "r²SCAN+rVV10": 0.47, "optB88-vdW": 0.45, "RPBE": 1.04, "range": "0.59 eV, 98% of their mean size (0.02 eV without RPBE)", "signs": "agree"}, "rates": {"about": "By transition-state theory, at kT/h over the highest in free energy of the top and the two sides, with no tunnelling, diffusion or count of equivalent paths. Where two fragments meet, a constant is per site, and is to be multiplied by both coverages. The adsorbate's atoms vibrate harmonically on a rigid slab, with imaginary modes and those under 50 cm⁻¹ raised to that, which understates the entropy of what is loosely bound.", "°C": [200, 300, 400], "forward": {"rev-vdW-DF2_zero_point_change_to_the_top_eV": -0.09, "rev-vdW-DF2_prefactor_over_the_top_at_300_°C_per_s": "1.7e+13", "log10_rate_constant_per_s": {"rev-vdW-DF2": [0.8, 3.0, 4.6], "r²SCAN+rVV10": [-0.8, 1.7, 3.4], "optB88-vdW": [1.1, 3.3, 4.8], "RPBE": [0.3, 2.6, 4.2], "range": [1.9, 1.6, 1.4], "range_without_RPBE": [1.9, 1.6, 1.4]}}, "backward": {"rev-vdW-DF2_zero_point_change_to_the_top_eV": -0.03, "rev-vdW-DF2_prefactor_over_the_top_at_300_°C_per_s": "5.6e+13", "log10_rate_constant_per_s": {"rev-vdW-DF2": [5.4, 6.9, 8.0], "r²SCAN+rVV10": [4.0, 5.8, 7.0], "optB88-vdW": [5.8, 7.3, 8.3], "RPBE": [11.3, 11.8, 12.1], "range": [7.3, 6.0, 5.1], "range_without_RPBE": [1.8, 1.5, 1.3]}}}, "in_rev-vdW-DF2": {"apart": {"AlH(N(CH3)3)*": "Al to 3 Ru; H to 1 Ru", "AlH*": "Al to 3 Ru; H to 1 Ru", "N(CH3)3*": "N to 1 Ru"}, "along_the_path": {"before": {"eV_against_the_top_on_the_structures_mesh": -1.22, "parting_Al1–N6_Å": 2.01, "bonded": "Al to 3 Ru; H to 1 Ru"}, "top": {"eV_against_the_top_on_the_structures_mesh": 0.0, "parting_Al1–N6_Å": 3.3, "bonded": "Al to 3 Ru; H to 1 Ru"}, "after": {"eV_against_the_top_on_the_structures_mesh": -0.27, "parting_Al1–N6_Å": 3.95, "bonded": "Al to 3 Ru; H to 1 Ru"}}, "at_the_top": {"bonds_to_the_slab_Å": {"Al1–Ru(s)": [2.45, 2.46, 2.51], "H15–Ru(s)": [1.7]}, "own_bonds_Å": {"C2–N6": 1.46, "N6–C7": 1.46, "N6–C11": 1.46, "Al1–H15": 1.93}, "bader_charge_e": 0.86, "bader_charges_e": {"Al1": 1.27, "C2": 0.32, "N6": -0.97, "C7": 0.32, "C11": 0.32}, "work_function_eV": {"clean": 5.3, "with_it": 4.26}, "d_band_centre_of_the_bonded_atoms_when_clean_eV": -1.46, "largest_move_of_a_slab_atom_Å": 0.1, "wavenumbers_cm-1": "82i 17 34 59 86 106 144 194 257 270 284 308 374 388 412 414 657 813 1018 1021 1029 1072 1077 1158 1246 1254 1379 1383 1412 1417 1418 1423 1437 1444 1455 1619 2819 2825 2836 2931 2941 2951 2982 2989 2997", "structure_Å": "Al1 0.00 0.00 1.86; C2 3.89 0.89 3.54; H3 4.36 1.07 4.53; H4 3.92 -0.19 3.32; H5 4.50 1.41 2.77; N6 2.52 1.38 3.49; C7 1.72 0.72 4.51; H8 1.74 -0.38 4.36; H9 2.09 0.92 5.54; H10 0.67 1.07 4.46; C11 2.45 2.83 3.64; H12 3.07 3.31 2.86; H13 2.82 3.16 4.63; H14 1.42 3.17 3.51; H15 1.62 -1.03 1.71; Ru(s) 1.37 -0.90 0.04; Ru(s) -0.06 1.61 0.02; Ru(s) -1.48 -0.89 0.04"}}, "run_times": ["a search for a fragment's poses with the learned potential PET-MAD (79 atoms): 349 s on 16 vCPUs (AMD EPYC).", "a search for a step's saddles with the learned potential PET-MAD (79 atoms): 1,819 s on 16 vCPUs (Intel Xeon).", "rev-vdW-DF2 search for a saddle and its ends in our DFT code, with the learned potential PET-MAD choosing the steps (79 atoms): 909 s on 16 vCPUs (AMD EPYC).", "rev-vdW-DF2 relaxation of a slab in our DFT code (64 atoms): 29 s on 16 vCPUs (AMD EPYC).", "rev-vdW-DF2 single point on a slab in our DFT code, with a search for lower electronic states, 3 runs (64 to 79 atoms): 18 to 342 s each on 16 vCPUs (AMD EPYC, Intel Xeon).", "r²SCAN+rVV10 single point on a slab in our DFT code, with a search for lower electronic states, 2 runs (64 to 79 atoms): 115 to 207 s each on 16 vCPUs (AMD EPYC).", "optB88-vdW single point on a slab in our DFT code, with a search for lower electronic states, 2 runs (64 to 79 atoms): 35 to 76 s each on 16 vCPUs (AMD EPYC, Intel Xeon).", "RPBE single point on a slab in our DFT code, with a search for lower electronic states, 2 runs (64 to 79 atoms): 31 to 73 s each on 16 vCPUs (AMD EPYC, Intel Xeon).", "searches for saddles and their ends with a learned potential, and not DFT (79 atoms): 30 s on one shared H100.", "rev-vdW-DF2 force constants of an adsorbate by finite differences in our DFT code, 3 runs (79 atoms): 550 to 747 s each on 16 vCPUs (AMD EPYC, Intel Xeon)."]}